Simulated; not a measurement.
{"formula": "LiBiF4", "space_group": "I4_1/a", "property": "Seebeck coefficient against doping and temperature", "of": {"carriers": "electrons"}, "method": {"name": "Boltzmann equation at a constant relaxation time, on HSE06's bands with spin–orbit coupling, as our own script fitted them to its levels and r²SCAN's", "program": "The DFT code and BoltzTraP2 26.3.1", "known_error": "In our only tests with gaps over 1 eV in r²SCAN, on three oxides and TiCoSb, whose gaps reach 2.2 eV, it fell short of all 14 measured coefficients, typically by a third."}, "notes": ["BoltzTraP2 interpolated the bands from 106 k-points that symmetry leaves distinct, and misses further points near the edges by about 1 meV.", "Each mass is that of one parabolic band with as many electrons and the same conductivity or Seebeck coefficient.", "The values without an axis are for grains of all orientations side by side.", "While one sign of carrier conducts, the coefficient depends on how the relaxation time changes with energy, and not on its length. The second set of values has scattering in proportion to the density of states, which in doped crystals missed measurements by more, nearly always falling short, and sometimes had the wrong sign.", "Doping only moves the Fermi level in the static crystal's bands, which is crude at 10²¹ per cm³. Phonon drag and polarons are left out, and whether the crystal can be so doped or so heated isn't calculated.", "The remaining notes are on the crystal's structure and ground state.", "Without spin–orbit coupling, the gap in r²SCAN of a compound of Pb, Bi or Po can be far wider than the real one, as it is in PbTe and Bi₂Te₃.", "With spin–orbit coupling a gap in r²SCAN is usually too narrow, so it needn't be nearer the real one than the gap without."], "caution": "Some of these results are doubtful; see the notes after them.", "structure": {"origin_choice": 2, "cell": {"a": 5.264, "c": 11.239}, "sites": [["Li", "4a", 0, 0.25, 0.125], ["Bi", "4b", 0, 0.25, 0.625], ["F", "16f", 0.158, 0.0243, 0.795]], "relaxed_in": "r²SCAN", "starting_structure": "a measured one from the Crystallography Open Database"}, "values": {"net_doping_per_cm3": [1e+18, 1e+19, 1e+20, 1e+21], "seebeck_coefficient_microvolt_per_K": {"300 K": [-763, -564, -366, -170], "600 K": [-808, -610, -412, -211], "900 K": [-829, -631, -432, -231]}, "seebeck_coefficient_with_scattering_by_density_of_states_microvolt_per_K": {"300 K": [-730, -532, -335, -147], "600 K": [-808, -610, -412, -218], "900 K": [-845, -647, -448, -251]}, "seebeck_coefficient_by_axis_microvolt_per_K": {"a": {"300 K": [-762, -564, -365, -169], "600 K": [-805, -607, -408, -207], "900 K": [-821, -623, -424, -222]}, "c": {"300 K": [-772, -573, -377, -192], "600 K": [-845, -647, -449, -252], "900 K": [-896, -697, -499, -303]}}, "conductivity_over_relaxation_time_1e18_per_ohm_m_s": {"300 K": [0.0059, 0.059, 0.58, 5.3], "600 K": [0.0042, 0.042, 0.41, 3.9], "900 K": [0.0032, 0.032, 0.32, 3.0]}, "conductivity_over_relaxation_time_by_axis_1e18_per_ohm_m_s": {"a": {"300 K": [0.0082, 0.082, 0.81, 7.5], "600 K": [0.0057, 0.057, 0.57, 5.3], "900 K": [0.0043, 0.043, 0.43, 4.1]}, "c": {"300 K": [0.0012, 0.012, 0.12, 1.1], "600 K": [0.001, 0.01, 0.1, 1.0], "900 K": [0.001, 0.01, 0.1, 1.0]}}, "fermi_level_above_the_conduction_band_bottom_eV": {"300 K": [-0.17, -0.12, -0.06, 0.01], "600 K": [-0.4, -0.28, -0.16, -0.03], "900 K": [-0.63, -0.46, -0.28, -0.09]}, "conductivity_mass_in_electron_masses": {"300 K": [4.8, 4.8, 4.9, 5.3], "600 K": [6.8, 6.8, 6.8, 7.3], "900 K": [8.7, 8.7, 8.7, 9.2]}, "seebeck_mass_in_electron_masses": {"300 K": [8.0, 8.0, 8.0, 7.4], "600 K": [5.7, 5.7, 5.7, 5.3], "900 K": [4.5, 4.5, 4.5, 4.2]}, "highest_power_factor_over_relaxation_time_1e10_W_per_m_K2_s": {"300 K": 16, "600 K": 17, "900 K": 16}, "doping_at_that_power_factor_per_cm3": {"300 K": 9e+20, "600 K": 1e+21, "900 K": 1e+21}, "seebeck_coefficient_at_that_power_factor_microvolt_per_K": {"300 K": -180, "600 K": -211, "900 K": -231}, "gap_of_these_bands_eV": 5.41}, "ground_state": {"method": "r²SCAN", "program": "dft", "energy_above_hull_meV_per_atom": 0, "magnetic_order": "none"}, "notes_on_the_results": {"notes": ["The bands are r²SCAN's, corrected by a fit to HSE06's own levels at 41 k-points. Near the edges the fit misses a point that is left out of it by about 1 meV, on average.", "The bands have a gap of 5.41 eV, against a gap of 4.55 eV in r²SCAN with spin–orbit coupling.", "Within 0.3 eV of their bottom, the conduction bands have minima at a point near k = (0.55, 0.02, 0) (4 valleys) and at the zone-boundary point k = (0, 0, 1) (one valley, 0.19 eV higher). Here k is in the reciprocal axes of the conventional cell. Valleys with a barrier of under 15 meV between them count as one.", "The highest power factor is sought among the dopings of 10¹⁷ to 10²¹ per cm³ that give the coefficient the carriers' own sign, and leave the Fermi level within 0.5 eV of the gap. At 600 and 900 K it is still rising at one of those limits.", "The remaining notes are on the crystal's structure and ground state.", "Learned potentials relaxed some other structures of this formula and put them higher, and DFT didn't calculate them, so one may still be lower."]}, "run_times": {"this_property": ["r²SCAN+SOC single point with band energies, 4 runs (12 atoms, 75 k-points): from 7 s (bands at 7 k-points) to 24 s (bands at 104 k-points) on 16 vCPUs (AMD EPYC), summing to 50 s.", "Gaussian-process model of a hybrid's correction to the bands, 3 runs: 1 s each on 4 vCPUs (AMD EPYC), summing to 3 s.", "HSE06+SOC single point with band energies, 2 runs (12 atoms, 32 k-points, light settings): 61 s (bands at 18 k-points) and 61 s (bands at 15 k-points) on 16 vCPUs (AMD EPYC).", "BoltzTraP2, band interpolation and Boltzmann transport (12 atoms, 4 bands, 106 irreducible k-points): 3 s on 4 vCPUs (Intel Xeon).", "BoltzTraP2, band interpolation and search for valleys (12 atoms, 4 bands, 106 irreducible k-points): 2 s on 4 vCPUs (Intel Xeon).", "Together these used 46 vCPU-minutes."]}}